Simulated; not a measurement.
{"formula": "GeI2", "space_group": "P6_3mc", "property": "electronic permittivity and Born charges", "method": {"name": "HSE06 perturbation theory, with the ions held, on the structure from r²SCAN+rVV10", "program": "our DFT code", "known_error": "In our tests of HSE06 on 19 crystals without moments, the electronic permittivity was typically 2% from the measured one, and at worst 35% too low."}, "notes": ["The indices and the reflectance, at normal incidence, hold well below the gap and above the vibrations, and the polarisability is by Clausius and Mossotti's relation. A single permittivity is a mean over directions, and the single index and the reflectance follow from the mean electronic permittivity. The principal indices are listed lowest first, and the birefringence is their spread.", "Tensors have x along a and y in the plane of a and b, and a Born tensor is that of the atom at its site's listed position, with a row for each direction of the field. An element's sites are numbered in the structure's order.", "The structure's stability wasn't tested in HSE06.", "The values leave out spin–orbit coupling.", "The remaining notes are on the crystal's structure and ground state.", "The gap of a halide in r²SCAN+rVV10 is typically 25 to 35% too narrow, by our tests.", "With spin–orbit coupling a gap in r²SCAN+rVV10 is usually too narrow, so it needn't be nearer the real one than the gap without."], "structure": {"cell": {"a": 4.22, "c": 13.831}, "sites": [["Ge", "2b", "1/3", "2/3", 0], ["I", "2a", 0, 0, 0.1265], ["I", "2b", "1/3", "2/3", 0.3735]], "relaxed_in": "r²SCAN+rVV10", "starting_structure": "a calculated one from the Materials Cloud three-dimensional crystals database, as copied in the data set Massive Atomic Diversity"}, "values": {"electronic_permittivity": 6.96, "refractive_index": 2.64, "principal_refractive_indices": [2.257, 2.808, 2.808], "birefringence": 0.551, "reflectance_below_the_gap": 0.203, "electronic_polarisability_Å3_per_formula_unit": 16.9, "electronic_permittivity_tensor": [[7.89, 0, 0], [0, 7.89, 0], [0, 0, 5.09]], "born_charges_e": [{"site": "Ge", "mean": 3.72, "tensor": [[4.72, 0, 0], [0, 4.72, 0], [0, 0, 1.72]]}, {"site": "I1", "mean": -1.87, "tensor": [[-2.37, 0, 0], [0, -2.37, 0], [0, 0, -0.88]]}, {"site": "I2", "mean": -1.85, "tensor": [[-2.35, 0, 0], [0, -2.35, 0], [0, 0, -0.85]]}]}, "ground_state": {"method": "r²SCAN+rVV10", "program": "our DFT code", "energy_above_hull_meV_per_atom": 0, "magnetic_order": "none"}, "repeats": [{"of": "the electrons' response", "report": ["VASP calculated the response to a field from finite fields in HSE06, on the structure from r²SCAN+rVV10.", "Electronic permittivity ε∞, with the ions held: 7.83 in the plane of a and b and 5.08 along c, with a mean of 6.92. Well below the gap and above the vibrations, the mean gives a refractive index of 2.630, and the birefringence is 0.544, with the lower index for a field along c.", "Born charges in e, as means over directions: Ge +3.72 (principal values +1.72, +4.73 and +4.73), I1 −1.87 (principal values −2.37, −2.37 and −0.85), I2 −1.86 (principal values −2.35, −2.35 and −0.87).", "VASP's response to a field is on a fixed k-mesh, and unlike our DFT code's has no test of its own error. We set its finite fields up to 2.5 times as strong as those from which VASP warns of tunnelling."]}], "run_times": {"this_property": ["Our DFT code, HSE06 single point (6 atoms, 50 k-points): 36 s on 16 vCPUs (Intel Xeon).", "Our DFT code, HSE06 DFPT permittivity and Born charges with their ground state (6 atoms, 50 k-points, further k-points of its own for the field's response): 80 s on 32 vCPUs (Intel Xeon).", "Together these used 52 vCPU-minutes."]}}